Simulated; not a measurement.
{"formula": "GaTeSe2", "space_group": "P1", "property": "refractive index and optical absorption", "method": {"name": "r²SCAN+rVV10 by independent particles, moved to HSE06's gap, without excitons, local fields, phonons or spin–orbit coupling", "program": "dft", "known_error": "In our tests on 54 crystals with direct gaps over 1.2 eV, it missed the refractive index measured below the gap by 3% on average, while Abbe numbers were about a quarter too high, and absorption near the edge was often only half the measured."}, "notes": ["If p, d or f levels of Te form a band edge, spin–orbit coupling mixes them, which can brighten a weak or forbidden transition, though not one that parity forbids, and can shrink the spread between polarisations.", "The onsets share the error of HSE06's gap. In our tests on 150 semiconductors to which it gave 1 to 4 eV, HSE06 missed the measured gap by 0.3 eV on average, and was up to about 1 eV too narrow in ionic ones.", "Coordinates of k are in the reciprocal axes of the conventional cell.", "The remaining notes are on the crystal's structure and ground state.", "Without spin–orbit coupling, a narrow gap in r²SCAN+rVV10 of a compound of Sb, Te, Hg or Tl can be too wide as well as too narrow."], "caution": "Some of these results are doubtful; see the notes after them.", "values": {"refractive_index_at_long_wavelengths": 3.17, "electronic_permittivity": 10.1, "refractive_index_at_589_nm": 3.71, "refractive_index_at_589_nm_by_polarisation": {"at 43° from b": 3.33, "at 48° from b": 3.64, "at 24° from c": 4.12}, "birefringence_at_long_wavelengths": 0.464, "birefringence_at_589_nm": 0.798, "abbe_number": null, "onset_of_direct_absorption_at_1_per_μm_eV": 1.36, "onset_above_band_gap_eV": 0.13, "onset_of_direct_absorption_at_10_per_μm_eV": 2.45, "direct_absorption_at_589_nm_per_μm": 6.2, "efficiency_of_an_ideal_solar_cell_0.5_μm_thick_by_direct_absorption_percent": 29.2}, "structure": {"cell": {"a": 3.876, "b": 6.827, "c": 9.404, "alpha": 75.29, "beta": 81.49, "gamma": 87.8}, "sites": [["Ga", "1a", 0, 0, 0], ["Ga", "1a", 0.3622, 0.5275, 0.285], ["Te", "1a", 0.7579, 0.2435, 0.6516], ["Te", "1a", 0.8035, 0.3765, 0.9397], ["Se", "1a", 0.1834, 0.9348, 0.7626], ["Se", "1a", 0.2356, 0.5434, 0.5404], ["Se", "1a", 0.4413, 0.8844, 0.164], ["Se", "1a", 0.8918, 0.3422, 0.2334]], "relaxed_in": "r²SCAN+rVV10", "starting_structure": "a calculated one from the Alexandria database"}, "ground_state": {"method": "r²SCAN+rVV10", "program": "dft", "energy_above_hull_meV_per_atom": 98, "magnetic_order": "none"}, "notes_on_the_results": {"notes": ["Every transition is moved up by 0.40 eV, which makes the least direct gap 1.33 eV, as in HSE06. The band gap in HSE06 is 1.23 eV, and without phonons nothing is absorbed between the two.", "The transition across r²SCAN+rVV10's least direct gap, at the zone-boundary point k = (0, 0.5, 0.5), is weak: its Kane energy 2|p|²/m is 0.10 eV, as a mean over polarisations. The first transition at that point whose mean Kane energy is 1 eV or more lies 1.35 eV higher.", "Some polarisation reaches 1 per μm at 1.34 eV, and at 1.46 eV all of them do, a spread of 0.12 eV. The first polarisation lies at 47° from a and the last at 23° from b, 87° apart.", "Up to 8 eV, the mean ε₂, smoothed by 0.1 eV, has a peak of 17 at 2.7 eV.", "Light of 589 nm lies above the direct gap, so the index there is the real part of a complex one, which we haven't tested and which can change fast with the wavelength. The mean index rises by 1.4300 from 656 to 486 nm, for an Abbe number of 1.9, which doesn't count, since the crystal absorbs at or near those wavelengths.", "Sunlight (AM1.5G) offers 38.7 mA/cm² above the band gap of 1.23 eV, of which a film 500 nm thick on a mirror, with no reflection at its front, absorbs 34.1 by direct transitions. With only the radiative loss of a perfect absorber with that gap, a film's efficiency would be 29.2%.", "Spin–orbit coupling, which is left out, narrows the band gap by 0.06 eV, but hardly changes the least direct one."]}, "run_times": {"this_property": ["HSE06 single point with band energies (8 atoms, 72 k-points, bands at 9 k-points): 48 s on 16 vCPUs (AMD EPYC).", "r²SCAN+rVV10 single point with independent-particle optics (8 atoms, 150 k-points, 75-point k-mesh for the optics, 104 bands, k·p interpolation between the k-points): 29 s on 16 vCPUs (AMD EPYC).", "r²SCAN+rVV10 single point with independent-particle optics (8 atoms, 150 k-points, 1 k-point for the optics, 14 empty bands): 25 s on 16 vCPUs (AMD EPYC).", "Together these used 27 vCPU-minutes."]}}